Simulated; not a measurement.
{"formula": "Sc2MgPd5", "space_group": "Pbam", "property": "relaxed structure and formation energy", "method": {"name": "r²SCAN", "program": "dft", "known_error": "On alloys and other crystals with few anions or none in our tests, it missed measured formation enthalpies by 0.05 eV per atom and volumes by 1.5% on average. Its competing phases and elements may have used any of our builds. Put on one zero, their energies agreed within 0.13 meV per atom in nine of ten, but about one magnetic run in fifty ended in another state."}, "notes": ["A learned potential took the relaxation's first steps, and DFT finished it. No distortion of lower symmetry was looked for, except any that an order of spins or orbitals brings, so the crystal may be unstable against one.", "The hull is built from a list of measured and predicted phases of these elements, in the same method. Most of those were relaxed by a learned potential and then loosely by DFT, which in a few left the potential's cell as it was.", "In our tests the cohesive energies of 22 transition metals missed by 0.4 eV per atom on average, and a compound carries its elements' errors in proportion.", "The states at the Fermi level are averaged over about 0.1 eV.", "A label such as Pd1 counts that element's sites, in the structure's order.", "The formation energy is relative to hcp Sc (ferromagnetic in r²SCAN, unlike the real metal; the moments lower that metal by about 40 meV per Sc atom), hcp Mg and fcc Pd (ferromagnetic in r²SCAN, unlike the real metal; the moments lower that metal by about 10 meV per Pd atom).", "Our list of phases has no other structure of this formula, so none was compared."], "structure": {"cell": {"a": 5.596, "b": 11.096, "c": 4.141}, "sites": [["Sc", "4g", 0.1858, 0.3586, 0], ["Mg", "2b", 0, 0, 0.5], ["Pd", "2d", 0, 0.5, 0.5], ["Pd", "4g", 0.2006, 0.1124, 0], ["Pd", "4h", 0.0618, 0.7519, 0.5]], "relaxed_in": "r²SCAN", "before_relaxation": {"source": "a guess, made by putting other elements into another crystal's structure, and relaxing or resizing it with learned potentials", "space_group": "Pbam", "cell": {"a": 5.609, "b": 11.138, "c": 4.149}, "sites": [["Sc", "4g", 0.1808, 0.3583, 0], ["Mg", "2b", 0, 0, 0.5], ["Pd", "2d", 0, 0.5, 0.5], ["Pd", "4g", 0.1956, 0.1109, 0], ["Pd", "4h", 0.0705, 0.7523, 0.5]]}}, "values": {"formation_energy_eV_per_atom": -0.883, "energy_above_hull_meV_per_atom": 0, "cohesive_energy_eV_per_atom": 4.67, "band_gap_eV": 0.0, "states_at_fermi_level_per_eV_per_atom": 0.23, "unenhanced_sommerfeld_coefficient_mJ_per_K2_per_mol_of_atoms": 0.54, "density_g_per_cm3": 8.35, "volume_Å3_per_atom": 16.07, "magnetic_order": "none", "dimensions_of_bonding": 3, "is_polar": false, "nearest_neighbours_Å": {"Mg–Pd": 2.67, "Sc–Pd": 2.73}, "neighbours": {"Sc": "10 Pd at 2.73 to 2.90 Å and 2 Mg at 3.14 Å [cuboctahedron]", "Mg": "8 Pd (4 at 2.67, 2 at 2.77 and 2 at 2.80 Å) and 4 Sc at 3.14 Å [cuboctahedron]", "Pd1": "2 Mg at 2.80 Å, 4 Sc at 2.80 Å and 6 Pd (2 at 2.82 and 4 at 2.94 Å) [cuboctahedron]", "Pd2": "2 Mg at 2.67 Å, 4 Sc (2 at 2.73, 1 at 2.89 and 1 at 2.90 Å) and 6 Pd (2 at 2.91, 2 at 2.94 and 2 at 2.95 Å)", "Pd3": "4 Sc (2 at 2.77 and 2 at 2.78 Å), 1 Mg at 2.77 Å and 7 Pd at 2.80 to 2.95 Å [cuboctahedron]"}, "shortest_distances_of_other_pairs_Å": {"Sc–Sc": 3.69}, "lowest_mixture_of_other_formulas": [{"formula": "Sc2Pd5", "space_group": "Pnma", "share_of_atoms": 0.467, "formation_energy_eV_per_atom": -0.899, "structure_is_by_analogy": true}, {"formula": "ScMg3Pd4", "space_group": "P4/mmm", "share_of_atoms": 0.333, "formation_energy_eV_per_atom": -0.777, "structure_is_from": "Alexandria"}, {"formula": "Sc3Pd5", "space_group": "Cmcm", "share_of_atoms": 0.2, "formation_energy_eV_per_atom": -0.917, "structure_is_from": "OQMD"}], "energy_above_that_mixture_meV_per_atom": -22}, "notes_on_the_results": {"notes": ["The relaxed crystal is itself among the listed phases, one built by analogy with a form of Sc₂Pd₅Cd.", "No lower state came from starting with parallel spins.", "It has no gap, as the valence and conduction bands overlap, by at least 0.35 eV."]}, "run_times": {"relaxation_and_ground_state": ["The learned potential PET-MAD, first guess at the structure, which DFT may not use (16 atoms): 13 s on 4 vCPUs (Intel Xeon).", "r²SCAN single point, 2 runs (16 atoms): 18 s (140 k-points, light settings) and 35 s (32 k-points, spin-polarised) on 4 vCPUs (Intel Xeon).", "r²SCAN single point, 3 runs (16 atoms): from 11 s (140 k-points, spin-polarised, light settings) to 41 s (378 k-points) on 16 vCPUs (Intel Xeon), summing to 66 s.", "r²SCAN relaxation (16 atoms, 168 k-points, 5 steps): 18 s on 16 vCPUs (Intel Xeon).", "r²SCAN single point with band energies, 3 runs (16 atoms, 180 k-points): from 22 s (bands at 29 k-points) to 50 s (bands at 170 k-points) on 16 vCPUs (Intel Xeon), summing to 1.9 min.", "Together these used 57 vCPU-minutes."]}}